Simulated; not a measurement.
{"formula": "MnPd2Te3", "space_group": "C2/m", "property": "relaxed structure and formation energy", "method": {"name": "r²SCAN", "program": "dft", "known_error": "On magnetic metals in our tests, it missed measured formation enthalpies by 0.08 eV per atom and volumes by 2% on average. Its competing phases and elements may have used any of our builds. Put on one zero, their energies agreed within 0.13 meV per atom in nine of ten, but about one magnetic run in fifty ended in another state."}, "notes": ["A learned potential took the relaxation's first steps, and DFT finished it. No distortion of lower symmetry was looked for, except any that an order of spins or orbitals brings, so the crystal may be unstable against one.", "The values with spin–orbit coupling rest on a further run, with no atom moved and the spins started along c. All the others leave it out.", "The hull is built from a list of measured and predicted phases of these elements, in the same method. Most of those were relaxed by a learned potential and then loosely by DFT, which in a few left the potential's cell as it was.", "In our tests the cohesive energies of 22 transition metals missed by 0.4 eV per atom on average, and a compound carries its elements' errors in proportion.", "The states at the Fermi level are averaged over about 0.1 eV.", "A label such as Pd1 counts that element's sites, in the structure's order.", "Our list of phases has no other structure of this formula, so none was compared.", "r²SCAN can give a metal moments that are too large, or that the real one lacks, and can choose the wrong order."], "structure": {"cell": {"a": 20.056, "b": 4.084, "c": 7.142, "beta": 94.17}, "sites": [["Mn", "4i", 0.1473, 0, 0.0483], ["Pd", "4i", 0.2126, 0, 0.4114], ["Pd", "4i", 0.4564, 0, 0.8316], ["Te", "4i", 0.0812, 0, 0.3785], ["Te", "4i", 0.2498, 0, 0.7904], ["Te", "4i", 0.4099, 0, 0.1683]], "relaxed_in": "r²SCAN", "before_relaxation": {"source": "a calculated one from the Alexandria database", "space_group": "C2/m", "cell": {"a": 19.974, "b": 4.025, "c": 7.14, "beta": 92.75}, "sites": [["Mn", "4i", 0.1474, 0, 0.056], ["Pd", "4i", 0.2114, 0, 0.4167], ["Pd", "4i", 0.4579, 0, 0.8313], ["Te", "4i", 0.0801, 0, 0.3836], ["Te", "4i", 0.2527, 0, 0.7994], ["Te", "4i", 0.4059, 0, 0.1643]]}}, "values": {"formation_energy_eV_per_atom": -0.322, "energy_above_hull_meV_per_atom": 130, "cohesive_energy_eV_per_atom": 3.36, "band_gap_eV": 0.0, "states_at_fermi_level_per_eV_per_atom": 0.58, "unenhanced_sommerfeld_coefficient_mJ_per_K2_per_mol_of_atoms": 1.37, "density_g_per_cm3": 7.41, "volume_Å3_per_atom": 24.31, "magnetic_order": "antiferromagnetic", "kind_of_order_is_decided_in_this_method": true, "net_moment_μB_per_formula_unit": 0.0, "formation_energy_with_spin_orbit_eV_per_atom": -0.315, "band_gap_with_spin_orbit_eV": 0.0, "states_at_fermi_level_with_spin_orbit_per_eV_per_atom": 0.59, "dimensions_of_bonding": 3, "is_polar": false, "nearest_neighbours_Å": {"Pd–Te": 2.61, "Mn–Te": 2.76}, "neighbours": {"Mn": "6 Te at 2.76 to 3.07 Å and 3 Pd (1 at 2.82 and 2 at 3.08 Å) [MnTe₆ octahedron, uneven bonds, angles 75 to 106°]", "Pd1": "4 Te (1 at 2.63, 2 at 2.64 and 1 at 2.75 Å), 2 Pd at 2.78 Å and 1 Mn at 2.82 Å [PdTe₄ tetrahedron, angles 101 to 118°]", "Pd2": "4 Te (2 at 2.61, 1 at 2.64 and 1 at 2.68 Å), 1 Pd at 2.87 Å and 2 Mn at 3.08 Å [PdTe₄ tetrahedron, angles 103 to 115°]", "Te1": "3 Pd (2 at 2.61 and 1 at 2.63 Å) and 1 Mn at 2.79 Å", "Te2": "3 Pd (2 at 2.64 and 1 at 2.75 Å) and 3 Mn (1 at 2.86 and 2 at 3.07 Å)", "Te3": "2 Pd at 2.64 and 2.68 Å and 2 Mn at 2.76 Å"}, "lowest_mixture_of_other_formulas": [{"formula": "Pd3Te2", "space_group": "R32", "share_of_atoms": 0.417, "formation_energy_eV_per_atom": -0.398, "structure_is_from": "OQMD"}, {"formula": "MnTe", "space_group": "P4/nmm", "share_of_atoms": 0.333, "formation_energy_eV_per_atom": -0.607, "structure_is_from": "our own calculations"}, {"formula": "PdTe2", "space_group": "P-3m1", "share_of_atoms": 0.25, "formation_energy_eV_per_atom": -0.334, "structure_is_from": "the Materials Project"}], "energy_above_that_mixture_meV_per_atom": 130}, "notes_on_the_results": {"notes": ["Through its 6 Te, Mn shares a face with 1 Pd, edges with 4 Mn and 2 Pd, and corners with 9 Pd. Through its 4 Te, Pd1 shares a face with 1 Mn, edges with 2 Pd, and corners with 7 Mn and 4 Pd (Pd–Te–Pd 101 to 107°). Through its 4 Te, Pd2 shares edges with 2 Mn and 1 Pd, and corners with 2 Mn and 4 Pd (Pd–Te–Pd 103 to 107°).", "The formation energy is relative to antiferromagnetic δ-Mn (lower in r²SCAN than its usual form), fcc Pd (ferromagnetic in r²SCAN, unlike the real metal; the moments lower that metal by about 10 meV per Pd atom) and trigonal Te.", "The MnTe in the mixture lies 49 meV per atom below its usual form, which is in space group P6_3/mmc (COD 1537607)."]}, "run_times": {"relaxation_and_ground_state": ["The learned potential PET-OMat, first guess at the structure, which DFT may not use (12 atoms): 12 s on 4 vCPUs (AMD EPYC).", "r²SCAN single point (12 atoms, 36 k-points, spin-polarised): 15 s on 4 vCPUs (AMD EPYC).", "r²SCAN single point, 22 runs (spin-polarised): from 9 s (12 atoms, 162 k-points, light settings) to 97 s (48 atoms, 60 k-points, light settings) on 16 vCPUs, summing to 9.8 min.", "r²SCAN relaxation, 3 runs (spin-polarised): from 42 s (12 atoms, 144 k-points, 7 steps) to 89 s (24 atoms, 80 k-points, 5 steps) on 16 vCPUs (AMD EPYC), summing to 3.1 min.", "r²SCAN single point with band energies (24 atoms, 144 k-points, bands at 131 k-points, spin-polarised): 89 s on 16 vCPUs (AMD EPYC).", "r²SCAN single point with density of states (24 atoms, 40 k-points, 320-point k-mesh for the density of states, spin-polarised): 56 s on 16 vCPUs (AMD EPYC).", "r²SCAN+SOC single point with density of states (24 atoms, 40 k-points, 320-point k-mesh for the density of states): 3.1 min on 16 vCPUs (AMD EPYC).", "Together these used 5.0 vCPU-hours."]}}